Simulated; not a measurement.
{"formula": "Cs2SrFeBr6", "space_group": "C2/m", "property": "magnetic ground state among collinear orders", "method": {"name": "r²SCAN+U+rVV10 (U = 2.5 eV on Fe)", "program": "dft", "known_error": "On oxides and halides with a U in our tests, it told rightly whether a magnet has a net moment or is an antiferromagnet in 158 of 184, missed measured ordered moments by 0.3 μB on average, and gave an order to 10 of 11 that really have none. Its competing phases and elements may have used any of our builds. Put on one zero, their energies agreed within 0.13 meV per atom in nine of ten, but about one magnetic run in fifty ended in another state."}, "notes": ["The moments are spins alone, and a site's is that within a sphere whose radius is about 0.4 of its atom's shortest bond.", "In our tests on five chlorides and bromides, the gap in r²SCAN with a U was up to 1.5 eV too narrow.", "With a U, an order of the d orbitals can distort a crystal far more than it really does."], "caution": "Some of these results are doubtful; see the notes after them.", "structure": {"cell": {"a": 13.337, "b": 7.671, "c": 6.961, "beta": 90.21}, "sites": [["Cs", "4i", 0.3318, 0, 0.2828], ["Sr", "2a", 0, 0, 0], ["Fe", "2c", 0, 0, 0.5], ["Br", "4i", 0.1672, 0, 0.7199], ["Br", "8j", 0.0828, 0.2496, 0.2864]], "relaxed_in": "r²SCAN+U+rVV10 (U = 2.5 eV on Fe)", "starting_structure": "a calculated one from the Alexandria database"}, "values": {"magnetic_order": "antiferromagnetic", "kind_of_order_is_decided_in_this_method": true, "net_moment_μB_per_formula_unit": 0.0, "site_moments_μB": {"Fe": [3.66, -3.66]}, "list_of_orders": [{"order": "the ground state's order (spins opposed in all of the Fe–Fe pairs at 6.96 Å, all at 7.67 Å and half at 7.69 Å)", "energy_meV_per_magnetic_atom": -1.6}, {"order": "spins opposed in all of the Fe–Fe pairs at 6.96 Å, none at 7.67 Å and all at 7.69 Å", "energy_meV_per_magnetic_atom": -1.4}, {"order": "spins opposed in none of the Fe–Fe pairs at 6.96 Å, all at 7.67 Å and half at 7.69 Å", "energy_meV_per_magnetic_atom": -1.4}, {"order": "spins opposed in none of the Fe–Fe pairs at 6.96 Å, none at 7.67 Å and all at 7.69 Å", "energy_meV_per_magnetic_atom": -1.2}, {"order": "parallel spins", "energy_meV_per_magnetic_atom": 0}]}, "ground_state": {"method": "r²SCAN+U+rVV10", "program": "dft", "energy_above_hull_meV_per_atom": 43}, "notes_on_the_results": {"notes": ["By their coarse meshes of k-points, the list's energies can be several meV off.", "The crystal's structure is within 0.1 Å of space group P-3m1.", "The crystal's relaxation began in space group P-3m1 with 10 atoms in the primitive cell, and didn't keep that symmetry.", "Spins are opposed in all of the Fe–Fe pairs at 6.96 Å and in all at 7.67 Å. The spins form alternating (−1 1 1) layers, 4.8 Å apart. With its spins parallel, the net moment is 4.00 μB per formula unit, which counts the spin outside the spheres too.", "This is the lowest state found from seven collinear starts. The list's distances and energies, per Fe, are from rougher runs with fewer k-points, on the structure relaxed from parallel spins. With the full k-points, and relaxed only where that promised a gain, this state lies 1.6 meV per Fe below parallel spins. Relaxing this order promised next to no gain, so its structure is the one to which the parallel start relaxed. The list leaves out further states, from −0.2 up.", "The electrons with a U may settle in several states, and this is the lowest that a search found in this cell. The orbitals with a U have less symmetry than the starting structure, and the atoms were free to follow."]}}